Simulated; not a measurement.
{"formula": "NaPbNpCl6", "space_group": "P-31c", "property": "magnetic ground state among collinear orders", "method": {"name": "r²SCAN+rVV10", "program": "dft", "known_error": "On compounds of Ce, Yb and the actinides in our tests, it told rightly whether a magnet has a net moment or is an antiferromagnet in 29 of 41, and gave moments to 30 of 43 that have no magnetic order."}, "notes": ["The moments are spins alone, and a site's is that within a sphere whose radius is about 0.4 of its atom's shortest bond.", "The values with spin–orbit coupling rest on a further run, with no atom moved and the spins started along c. All the others leave it out. A small change in an actinide's spin doesn't show that the coupling matters little.", "A partly filled 5f shell has several states in r²SCAN, and a calculation can end in one that is up to 0.1 eV per atom above the lowest, with another gap and another ranking of the magnetic orders.", "The moments on neptunium are the spins alone, without the orbital moment, which opposes the spin and is usually as large or larger. The real moments on neptunium, and their order, may be quite different, or they may vanish.", "The fillings of the 5f orbitals in these states weren't compared, so some of the difference between them may not be a coupling of the spins.", "r²SCAN puts the filled 5f levels of neptunium too high and the empty ones too low, so the real gap may be much wider than r²SCAN's, as it was by 1.5 to 2 eV in our tests of three dioxides.", "With spin–orbit coupling a gap in r²SCAN+rVV10 is usually too narrow, so it needn't be nearer the real one than the gap without."], "caution": "Some of these results are doubtful; see the notes after them.", "structure": {"cell": {"a": 7.2, "c": 11.774}, "sites": [["Na", "2b", 0, 0, 0], ["Pb", "2c", "1/3", "2/3", 0.25], ["Np", "2d", "2/3", "1/3", 0.25], ["Cl", "12i", 0.0151, 0.3452, 0.6227]], "relaxed_in": "r²SCAN+rVV10", "starting_structure": "a calculated one from the Alexandria database"}, "values": {"magnetic_order": "antiferromagnetic", "kind_of_order_is_decided_in_this_method": true, "net_moment_μB_per_formula_unit": 0.0, "site_moments_μB": {"Np": [3.69, -3.69]}, "with_spin_orbit": {"sizes_of_spin_moments_μB": {"Np": 3.55}}, "without_it_on_the_same_k_points": {"sizes_of_spin_moments_μB": {"Np": 3.69}}, "list_of_orders": [{"order": "the ground state's order (spins opposed in 1/3 of the Np–Np pairs at 7.16 Å and 2/3 at 7.24 Å)", "energy_meV_per_magnetic_atom": -59}, {"order": "spins opposed in half of the Np–Np pairs at 7.16 Å and 2/3 at 7.24 Å", "energy_meV_per_magnetic_atom": -59}, {"order": "spins opposed in 2/3 of the Np–Np pairs at 7.16 Å and 2/3 at 7.24 Å", "energy_meV_per_magnetic_atom": -12.5}, {"order": "spins opposed in all of the Np–Np pairs at 7.16 Å and none at 7.24 Å", "energy_meV_per_magnetic_atom": -0.1}, {"order": "parallel spins", "energy_meV_per_magnetic_atom": 0}]}, "ground_state": {"method": "r²SCAN+rVV10", "program": "dft", "energy_above_hull_meV_per_atom": 86}, "notes_on_the_results": {"notes": ["By their coarse meshes of k-points, the list's energies can be several meV off.", "Spins are opposed in half of the Np–Np pairs at 7.20 Å and in all at 10.19 Å. The spins form (100) layers 2.1 to 4.2 Å apart, two up and two down. With its spins parallel, the net moment is 4.00 μB per formula unit, which counts the spin outside the spheres too.", "This is the lowest state found from six collinear starts. The list's distances and energies, per Np, are from rougher runs with fewer k-points, on the structure relaxed from parallel spins. With the two compared states relaxed and with the full k-points, this state lies 63 meV per Np below parallel spins. The list leaves out further states, from +0.1 up.", "In its magnetic order, a distortion strains the crystal by up to 0.5% and shifts atoms by up to 0.02 Å, which is averaged out in the structure that is given.", "The ground state's band edges weren't searched for again with spin–orbit coupling, so its gap with that may be too wide."]}}